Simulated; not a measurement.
{"material": "amorphous SiO₂/largely crystalline HfO₂ with an oxide layer of 75% Ti and 25% In", "family": "dipole layers between amorphous silica and largely crystalline hafnia", "design": {"dopant": "In", "codopant": "Ti", "share": 75}, "added_cations_1e14_per_cm2": {"In": 1.81, "Ti": 5.44}, "method": "Learned potentials made this structure. NEP89 quenched the two films, and PET-MAD relaxed them, and then, with every mass set to 25 u, melted the middle of the stack at 5000 K, held it at 3200 K for 4.5 ps, cooled it to 1400 K in 9 ps and then to 100 K, and relaxed it. r²SCAN at 500 eV (PAW, Γ point, dipole correction) then relaxed it for up to 12 steps, towards 0.12 eV/Å. Atoms tagged 0 stayed where the potentials put them, and those tagged 2 moved as one body. The undoped stacks' and crystalline oxides' values were calculated beforehand in the DFT code, with the same PAW files. A threshold shift is the vacuum step of a blank, which is the same stack with a layer of HfO₂, less this stack's.", "check_against_measurements": "This method missed its check: for six elements, differences between mean shifts were 0.32 V off, where 0.25 was allowed and predicting no change gives 0.44. That supports a large change's direction, and not its size. The other quantities are unchecked. No measured shift was compared for In. Measured with Ti alone, in other stacks: about +0.25 V for 1 nm of its oxide (Maeng et al., Applied Physics Letters 96, 082905, 2010).", "limits": "There is no silicon channel, gate metal or fixed charge, and the layer was put at the interface by hand. The potentials have no explicit long-range electrostatics. PET-MAD's energies favour large dipoles more than r²SCAN's do, so it probably exaggerates differences between layers. The slab's free faces can set its gap. The melt's height is fixed by an assumed volume for each oxide, which the added thickness mostly repeats.", "note": "This is one small glass. Its step scatters from glass to glass by 0.6 to 1.2 V, depending on the layer, so only the mean of many is a prediction. A state's shares are as the DFT code divides it among the atoms, and another division would give other shares.", "zero_of_the_shifts": "The blank only adds HfO₂ to HfO₂, which should shift nothing, yet its vacuum step lies 0.26 ± 0.05 V from that of the stack with no layer, for an unknown cause. So the zero of these shifts is unsure by about that much, and those from the blank were mostly more negative than the measured ones. This layer's mean shift is negative from the blank and positive from the stack with no layer, so the calculation doesn't show which way it moves a threshold.", "threshold_shift_of_all_cells_V": {"mean": -0.133, "standard_error": 0.06, "cells": 127, "mean_from_the_stack_with_no_layer": 0.128}, "r2SCAN": {"vacuum_step_hafnia_less_silica_eV": -0.976, "slab_gap_eV": 3.062, "highest_filled_state_shares": {"O": 0.94, "Si": 0.0, "Hf": 0.05, "Ti": 0.0, "In": 0.01}, "lowest_empty_state_shares": {"O": 0.18, "Si": 0.01, "Hf": 0.0, "Ti": 0.8, "In": 0.0}, "threshold_shift_V": -0.549, "largest_force_left_eV_per_angstrom": 1.478, "dopants": {"In": {"effective_coordination_number": 4.04, "oxygen_bond_angstrom": 2.08, "share_of_its_oxygens_on_Si": 0.38, "share_of_its_oxygens_on_Hf": 0.88}, "Ti": {"effective_coordination_number": 4.43, "oxygen_bond_angstrom": 1.874, "share_of_its_oxygens_on_Si": 0.3, "share_of_its_oxygens_on_Hf": 0.7}}, "Si_O_Si_bridges": 43, "oxygens_on_one_Si": 10, "O_O_bonds": 0}, "structure_from_the_learned_potentials": {"cell_angstrom": [10.5, 10.5, 29.0], "elements": "O Si Si O O O Si O O O O Si O Si Si O Si Si O O O Si Si O O O O O O O O O Si O O O Si Si O O O Si O O O O Si O Si O Si O O O O Si O O Si Si O O Si Si O O Si O Si O O O Hf O O Hf O O Hf O O O Hf Hf Hf O O Hf O O Hf O O Hf O O O Hf O O O O O O Hf Hf O O O O O O O O O O O Hf Hf O O O O O O Hf Hf O O Hf O O Hf Hf Hf O O O O Hf O Hf Hf Hf Ti O O Ti O O O In O O O In O Ti Ti Ti O O O O Ti O O", "tags": "11011110011110101111101110110111100101000000001100000110011111001001000012212211222112212211122211111112211121121222122111212212221122222111122111111111111111111111111", "positions_angstrom": [[1.486, 2.478, 9.538], [1.634, 7.96, 9.4], [0.545, 3.571, 8.865], [0.438, 2.665, 11.931], [0.036, 4.624, 9.984], [8.188, 2.631, 11.831], [4.604, 2.607, 11.488], [4.433, 6.752, 5.278], [5.133, 9.379, 5.774], [8.18, 9.22, 10.413], [4.85, 5.48, 9.507], [10.036, 6.071, 10.542], [9.595, 0.854, 13.196], [8.955, 9.348, 6.914], [5.068, 10.319, 12.139], [5.259, 4.156, 5.334], [0.466, 5.197, 15.986], [0.461, 0.242, 13.859], [1.844, 5.146, 15.039], [4.986, 2.081, 9.976], [8.497, 0.634, 17.765], [8.358, 6.497, 8.168], [2.317, 9.786, 11.835], [5.666, 3.682, 12.033], [3.088, 3.208, 11.558], [4.256, 7.725, 7.715], [8.633, 6.39, 9.77], [0.294, 7.398, 10.03], [6.817, 6.023, 8.092], [4.76, 1.356, 12.501], [3.509, 10.34, 16.615], [9.754, 5.667, 15.069], [5.768, 0.743, 9.428], [9.848, 2.943, 7.891], [9.446, 10.3, 8.129], [3.746, 9.47, 12.56], [4.066, 5.213, 5.712], [1.802, 2.308, 11.113], [5.896, 3.523, 7.744], [5.955, 1.586, 5.819], [10.474, 4.151, 5.601], [6.244, 3.152, 6.198], [1.408, 8.662, 7.952], [2.59, 8.597, 5.711], [10.284, 9.016, 5.989], [8.441, 7.936, 7.488], [7.208, 3.914, 11.571], [9.704, 0.882, 10.529], [6.064, 0.06, 6.432], [7.864, 3.404, 6.012], [1.165, 8.214, 6.418], [2.559, 4.74, 5.264], [1.379, 4.453, 7.768], [7.368, 0.982, 9.404], [2.284, 0.804, 11.318], [1.242, 4.994, 6.216], [0.971, 6.608, 6.247], [2.546, 6.63, 9.318], [9.551, 1.791, 11.861], [8.686, 0.033, 9.588], [5.324, 10.11, 10.524], [7.109, 4.153, 9.971], [9.262, 3.897, 6.676], [3.867, 6.323, 8.505], [2.263, 8.945, 10.481], [5.434, 0.229, 7.932], [4.122, 8.143, 6.117], [1.093, 9.599, 12.879], [6.134, 4.733, 8.806], [9.126, 5.378, 7.318], [7.634, 10.082, 6.275], [3.843, 5.244, 7.311], [3.642, 1.656, 17.922], [5.588, 7.618, 21.919], [5.586, 10.341, 21.726], [7.106, 2.217, 18.275], [9.087, 7.617, 21.918], [7.339, 5.131, 23.68], [8.627, 9.843, 16.224], [7.218, 3.614, 19.882], [9.09, 10.341, 21.726], [0.336, 2.691, 23.73], [9.087, 3.838, 23.307], [8.899, 4.736, 19.628], [3.067, 6.62, 15.893], [3.836, 5.132, 23.68], [9.085, 2.367, 21.918], [0.412, 2.491, 18.436], [3.836, 7.94, 23.732], [7.337, 2.69, 23.736], [9.156, 10.198, 19.562], [0.082, 1.179, 19.956], [0.965, 6.188, 17.213], [9.088, 9.088, 23.309], [0.338, 7.94, 23.732], [0.338, 10.382, 23.683], [8.042, 8.057, 16.597], [2.215, 5.139, 19.162], [3.795, 2.754, 16.169], [8.572, 7.998, 13.156], [7.218, 6.178, 20.085], [3.851, 5.79, 20.098], [5.047, 3.124, 18.643], [0.336, 5.132, 23.68], [2.088, 3.838, 23.307], [7.241, 7.289, 18.2], [0.348, 4.168, 19.63], [1.604, 1.336, 14.148], [7.337, 10.38, 23.683], [3.579, 0.606, 19.778], [10.122, 9.223, 17.65], [9.089, 5.091, 21.723], [8.996, 3.175, 18.291], [2.088, 10.34, 21.726], [5.588, 5.092, 21.724], [5.588, 2.367, 21.92], [7.304, 0.863, 20.084], [5.588, 3.838, 23.307], [7.337, 6.503, 22.207], [0.465, 3.625, 16.496], [4.484, 5.525, 14.802], [0.237, 8.921, 20.013], [2.088, 2.366, 21.918], [10.472, 10.128, 15.291], [3.837, 2.691, 23.733], [3.837, 1.251, 22.208], [5.598, 4.837, 19.621], [7.338, 7.939, 23.734], [2.086, 5.091, 21.724], [2.088, 9.087, 23.308], [6.164, 5.628, 17.811], [2.025, 8.563, 18.116], [0.336, 6.502, 22.206], [5.588, 9.088, 23.309], [0.336, 1.252, 22.207], [2.087, 7.618, 21.916], [3.837, 10.382, 23.684], [9.174, 6.481, 18.516], [5.555, 0.629, 18.01], [2.414, 9.385, 19.949], [3.446, 5.545, 17.486], [7.336, 1.252, 22.209], [3.837, 6.503, 22.206], [5.692, 9.867, 19.633], [5.66, 6.846, 14.116], [6.471, 9.908, 12.824], [2.382, 3.142, 18.72], [0.222, 7.597, 18.563], [7.538, 8.86, 19.54], [4.122, 8.607, 20.166], [7.762, 5.068, 12.516], [5.259, 4.273, 16.383], [4.737, 8.006, 15.375], [6.695, 10.213, 15.683], [1.98, 8.31, 15.544], [2.032, 2.938, 15.231], [10.067, 6.04, 12.145], [5.225, 9.55, 16.439], [8.815, 6.178, 13.536], [1.623, 9.663, 16.642], [0.94, 6.578, 19.918], [6.005, 7.35, 12.355], [6.793, 2.986, 16.528], [5.569, 8.541, 17.944], [7.353, 8.554, 11.977], [1.55, 1.07, 17.408], [7.157, 6.314, 14.709]]}, "structure_after_r2SCAN": {"cell_angstrom": [10.5, 10.5, 29.0], "elements": "O Si Si O O O Si O O O O Si O Si Si O Si Si O O O Si Si O O O O O O O O O Si O O O Si Si O O O Si O O O O Si O Si O Si O O O O Si O O Si Si O O Si Si O O Si O Si O O O Hf O O Hf O O Hf O O O Hf Hf Hf O O Hf O O Hf O O Hf O O O Hf O O O O O O Hf Hf O O O O O O O O O O O Hf Hf O O O O O O Hf Hf O O Hf O O Hf Hf Hf O O O O Hf O Hf Hf Hf Ti O O Ti O O O In O O O In O Ti Ti Ti O O O O Ti O O", "tags": "11011110011110101111101110110111100101000000001100000110011111001001000012212211222112212211122211111112211121121222122111212212221122222111122111111111111111111111111", "positions_angstrom": [[1.558, 2.533, 9.53], [1.671, 7.922, 9.364], [0.545, 3.571, 8.865], [0.53, 2.595, 11.94], [0.039, 4.626, 10.003], [8.247, 2.548, 11.833], [4.694, 2.57, 11.497], [4.433, 6.752, 5.278], [5.133, 9.379, 5.774], [8.317, 9.214, 10.493], [4.857, 5.483, 9.518], [10.06, 6.095, 10.538], [9.713, 0.724, 13.136], [8.955, 9.348, 6.914], [5.142, 10.276, 12.09], [5.259, 4.156, 5.334], [0.612, 4.6, 15.539], [0.619, 0.047, 13.651], [1.91, 4.759, 14.484], [5.026, 2.09, 9.971], [8.715, -0.003, 17.209], [8.358, 6.497, 8.168], [2.435, 9.716, 11.677], [5.757, 3.672, 12.008], [3.148, 3.116, 11.671], [4.256, 7.725, 7.715], [8.665, 6.407, 9.757], [0.337, 7.425, 10.054], [6.817, 6.023, 8.092], [4.878, 1.322, 12.501], [3.696, 9.821, 16.017], [9.777, 5.034, 14.763], [5.786, 0.734, 9.416], [9.848, 2.943, 7.891], [9.446, 10.3, 8.129], [3.813, 9.448, 12.51], [4.066, 5.213, 5.712], [1.873, 2.247, 11.081], [5.896, 3.523, 7.744], [5.955, 1.586, 5.819], [10.474, 4.151, 5.601], [6.244, 3.152, 6.198], [1.408, 8.662, 7.952], [2.59, 8.597, 5.711], [10.284, 9.016, 5.989], [8.441, 7.936, 7.488], [7.307, 3.837, 11.491], [9.778, 0.907, 10.473], [6.064, 0.06, 6.432], [7.864, 3.404, 6.012], [1.165, 8.214, 6.418], [2.559, 4.74, 5.264], [1.379, 4.453, 7.768], [7.39, 0.93, 9.429], [2.386, 0.739, 11.144], [1.242, 4.994, 6.216], [0.971, 6.608, 6.247], [2.499, 6.544, 9.252], [9.63, 1.733, 11.854], [8.733, 0.016, 9.606], [5.305, 10.105, 10.474], [7.143, 4.086, 9.904], [9.262, 3.897, 6.676], [3.867, 6.323, 8.505], [2.502, 8.861, 10.338], [5.434, 0.229, 7.932], [4.122, 8.143, 6.117], [1.112, 9.44, 12.557], [6.134, 4.733, 8.806], [9.126, 5.378, 7.318], [7.634, 10.082, 6.275], [3.843, 5.244, 7.311], [3.952, 1.131, 17.458], [5.824, 6.981, 21.385], [5.822, 9.704, 21.192], [7.424, 1.619, 17.717], [9.323, 6.98, 21.384], [7.575, 4.495, 23.146], [8.829, 9.129, 15.644], [7.512, 3.026, 19.305], [9.326, 9.704, 21.192], [0.573, 2.054, 23.196], [9.323, 3.202, 22.773], [9.19, 4.13, 19.102], [3.146, 6.113, 15.586], [4.072, 4.495, 23.147], [9.321, 1.73, 21.384], [0.696, 1.856, 17.973], [4.072, 7.303, 23.199], [7.573, 2.053, 23.202], [9.332, 9.572, 19.024], [0.264, 0.559, 19.484], [1.109, 5.688, 16.654], [9.325, 8.451, 22.775], [0.574, 7.303, 23.198], [0.574, 9.746, 23.149], [8.271, 7.363, 16.087], [2.429, 4.504, 18.851], [4.051, 2.231, 15.689], [8.668, 8.021, 13.474], [7.464, 5.558, 19.564], [4.121, 5.223, 19.606], [5.336, 2.557, 18.099], [0.572, 4.496, 23.147], [2.324, 3.201, 22.773], [7.465, 6.695, 17.734], [0.599, 3.409, 19.226], [1.854, 1.023, 13.886], [7.573, 9.744, 23.149], [4.015, 0.323, 19.428], [10.234, 8.532, 17.169], [9.325, 4.455, 21.189], [9.312, 2.567, 17.734], [2.324, 9.704, 21.192], [5.824, 4.455, 21.191], [5.824, 1.73, 21.386], [7.53, 0.281, 19.54], [5.824, 3.202, 22.774], [7.573, 5.866, 21.673], [0.823, 3.048, 16.013], [4.506, 4.958, 14.416], [0.536, 8.363, 19.448], [2.324, 1.729, 21.384], [10.773, 9.823, 15.061], [4.073, 2.054, 23.2], [4.073, 0.615, 21.675], [5.86, 4.228, 19.122], [7.574, 7.303, 23.201], [2.322, 4.455, 21.19], [2.324, 8.451, 22.774], [6.322, 5.087, 17.32], [2.243, 7.857, 17.515], [0.572, 5.865, 21.672], [5.824, 8.451, 22.775], [0.572, 0.615, 21.674], [2.323, 6.981, 21.382], [4.073, 9.745, 23.15], [9.389, 5.845, 17.968], [5.768, 0.024, 17.453], [2.463, 9.271, 19.164], [3.519, 4.952, 17.095], [7.572, 0.615, 21.675], [4.073, 5.866, 21.673], [5.839, 9.308, 19.132], [5.686, 6.323, 13.749], [6.563, 9.873, 12.711], [2.627, 2.562, 18.183], [0.456, 6.999, 18.05], [7.73, 8.261, 19.056], [4.117, 8.307, 19.442], [7.925, 5.045, 12.292], [5.536, 3.731, 15.894], [4.813, 7.432, 14.972], [6.899, 9.593, 15.248], [2.082, 7.764, 14.948], [2.501, 2.761, 14.554], [10.089, 6.159, 12.143], [5.428, 9.012, 16.009], [8.864, 6.033, 13.546], [1.902, 9.056, 16.104], [1.013, 5.874, 19.446], [6.27, 7.256, 12.205], [7.071, 2.439, 16.0], [5.797, 7.946, 17.445], [7.561, 8.515, 12.079], [1.997, 0.076, 17.629], [7.124, 5.812, 14.495]]}, "run_times": ["melt and quench of 2 cells with the learned potential PET-MAD, 64 runs (167 atoms): 2,274 to 6,223 s each on 4 vCPUs (AMD EPYC, Intel Xeon).", "r²SCAN relaxation, 128 runs (167 atoms): 106 to 886 s each on 16 vCPUs (AMD EPYC, Intel Xeon).", "HSE06 single point, 4 runs (167 atoms): 436 to 831 s each on 16 vCPUs (AMD EPYC, Intel Xeon)."]}